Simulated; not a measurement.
{"formula": "Ca2Mg5Si8O22F2", "space_group": "C2/m", "property": "lattice thermal conductivity", "of": {"temperature_K": 600}, "method": {"name": "the phonons' Boltzmann equation with three-phonon, four-phonon and isotope scattering, and wave-like tunnelling between branches, on forces from r²SCAN", "program": "The DFT code, phono3py 4.13 and FourPhonon 1.3, with our own scripts for the force constants", "known_error": "Our test against measurement left out runs that failed such a check."}, "notes": ["An element's sites are numbered in the order in which the structure lists them.", "Wavevectors q are in the reciprocal axes of the conventional cell. After ≡ comes the shortest equivalent one.", "The remaining notes are on the crystal's structure and ground state.", "The gap in r²SCAN is typically 20 to 30% too narrow, by our tests."], "caution": "Some of these results are doubtful; see the notes after them.", "structure": {"cell": {"a": 9.82, "b": 17.998, "c": 5.268, "beta": 104.65}, "sites": [["Ca", "4g", 0, 0.2779, 0], ["Mg", "2c", 0, 0, 0.5], ["Mg", "4g", 0, 0.0883, 0], ["Mg", "4h", 0, 0.1762, 0.5], ["Si", "8j", 0.2111, 0.3289, 0.6957], ["Si", "8j", 0.218, 0.4163, 0.2029], ["O", "4i", 0.3405, 0, 0.7926], ["O", "8j", 0.1124, 0.0848, 0.718], ["O", "8j", 0.1185, 0.1698, 0.2244], ["O", "8j", 0.1354, 0.2512, 0.7081], ["O", "8j", 0.1527, 0.3647, 0.3989], ["O", "8j", 0.1551, 0.3807, 0.9117], ["F", "4i", 0.1017, 0, 0.2121]], "relaxed_in": "r²SCAN", "starting_structure": "a measured one from the Crystallography Open Database"}, "values": {"conductivity_W_per_m_K": null}, "ground_state": {"method": "r²SCAN", "program": "dft", "energy_above_hull_meV_per_atom": 0, "magnetic_order": "none"}, "notes_on_the_results": {"notes": ["The conductivity isn't settled, since the mesh of phonons is too coarse for it.", "The solution itself came to 3.65 W/(m K), as a mean over directions. That and the figures below may be far off, and count as no values. The force constants were fitted to the forces in 70 randomly displaced supercells, with Born charges found by perturbation theory with r²SCAN.", "By direction, the solution came to 2.59 W/(m K) along a, 3.17 along b and 5.45 along c, and its principal values are 2.33, 3.17 and 5.45. The lowest lies 2° from the normal to b and c.", "The heat capacity is 3.12 MJ/(m³ K). In displacements as large as classical thermal motion's, the cubic forces are 19% of the harmonic ones. The strongest bonds set that figure, which says little of a loosely held atom. Over all the modes, most of which carry little heat, the phonons' widths are on average 2.6% of their frequencies. Four-phonon collisions make 14% of the scattering of those that carry the heat.", "Half of the heat is carried by phonons below 90 cm⁻¹, and nine tenths below 344, in a spectrum that reaches 1175 and whose widest gap runs from 808 to 898. Half is carried by free paths of over 13 nm, in modes that hold 0.73% of the heat capacity. Half is carried by phonons that are faster than 3.7 km/s, and half by those that live longer than 2.7 ps. These medians follow whichever modes still carry the heat, so more scattering can raise them. Those figures are of the mean over directions. In the worst one, half of the heat is carried by modes that hold 0.23% of the heat capacity, and the carriers' velocities have a median component that way of 2.5 km/s, and their lifetimes a median of 4.1 ps. In the best, those are 1.1%, 3.0 km/s and 1.6 ps.", "By frequency, in steps of 100 cm⁻¹ from zero, the shares of the heat are 57, 20, 10, 3, 3 and 2%, with 4% above 600. By branch, counted from the lowest at each wavevector, the first 6 carry 22, 20, 14, 6, 2 and 1%, and the other 111 together 34%.", "These are the 8 modes with the largest shares of the heat on this mesh of 126 wavevectors, each with its number of equivalent wavevectors, its frequency, speed and lifetime, and their joint share: branch 3 at q = (0, 1/3, 1/7), ×4, 90 cm⁻¹, 7.5 km/s, 3.2 ps, 3.2%; branch 3 at q = (0, 1/3, 0), ×2, 50 cm⁻¹, 7.9 km/s, 8.3 ps, 3.1%; branch 1 at q = (0, 1/3, 0), ×2, 24 cm⁻¹, 3.7 km/s, 34 ps, 2.7%; branch 3 at q = (0, 0, 1/7), ×2, 73 cm⁻¹, 7.4 km/s, 4.1 ps, 2.4%; branch 1 at q = (0, 0, 1/7), ×2, 44 cm⁻¹, 4.8 km/s, 9.6 ps, 2.4%; branch 2 at q = (1/3, 0, −1/7), ×2, 54 cm⁻¹, 4.2 km/s, 11 ps, 2.3%; branch 1 at q = (0, 1/3, 1/7), ×4, 46 cm⁻¹, 3.8 km/s, 9.1 ps, 2.2%; branch 1 at q = (1/3, 1/3, 0), ×4, 50 cm⁻¹, 3.1 km/s, 11 ps, 2.2%. The modes nearest Γ also stand for the longer waves that the mesh misses, so their shares, and those of the lowest frequencies, depend on the mesh.", "It would be 12% higher without four-phonon scattering, the same with one isotope of each element, and 1% lower by relaxation times, which treat every collision as resisting the flow. Tunnelling between modes gives 29% of it, or 1.1 W/(m K), which is left out of the shares of the heat above. Our own correction for the longest sound waves, which phono3py's mesh samples poorly, gives 11% of the conductivity. In grains of 100 nm, whose walls scatter every phonon, it is 3.22 W/(m K), or 88% as much. Of the heat in those grains, tunnelling aside, half is carried below 99 cm⁻¹ and nine tenths below 410, and the lowest three branches carry 50%. With the bulk crystal's tunnelling, the conductivity within such a grain is 2.26 W/(m K) along a, 2.73 along b and 4.92 along c. Tunnelling isn't calculated again for the mean values without four-phonon scattering, with one isotope of each element and in grains, but is held at 1.1 W/(m K).", "By the fitted force constants, the lowest optical mode at Γ is 86 cm⁻¹, with 42% of its kinetic energy on O (18% on O6 and 12% on O5), 28% on Si (15% on Si1 and 13% on Si2) and 27% on Ca; and the lowest mode of the waves that double the cell, at the zone-boundary point q = (1, 0, 0) ≡ (0, 1, 0), is 53 cm⁻¹, moving the atoms mostly along a, with 51% of its kinetic energy on O (15% on O4 and 14% on O5), 28% on Si (18% on Si1), 10% on Ca and 10% on Mg.", "A separate calculation of its harmonic spectrum, by frozen waves, found no imaginary mode at its own wavevectors."]}, "run_times": {"this_property": ["Drawing of randomly displaced supercells: 5 s on 4 vCPUs (AMD EPYC).", "r²SCAN single point, 74 runs: from 12 s (156 atoms, 2 k-points) to 65 s (195 atoms, 6 k-points) on 16 vCPUs, summing to 31 min.", "r²SCAN DFPT permittivity and Born charges with their ground state (39 atoms, 24 k-points, further k-points of its own for the field's response): 40 s on 16 vCPUs (AMD EPYC).", "phono3py and FourPhonon, phonon Boltzmann transport with three-phonon scattering and randomly sampled four-phonon processes, after a fit of force constants to given forces (39 atoms, 126 three-phonon q-points): 17 min on 16 vCPUs (AMD EPYC).", "Together these used 13 vCPU-hours."]}}